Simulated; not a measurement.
{"formula": "TiPd2Pt3", "space_group": "Cmmm", "property": "relaxed structure and formation energy", "method": {"name": "r²SCAN", "program": "our DFT code", "known_error": "On alloys and other crystals with few anions or none in our tests, it missed measured formation enthalpies by 0.05 eV per atom and volumes by 1.5% on average. Its competing phases and elements may have used one too. Put on one zero, their energies agreed within 0.13 meV per atom in nine of ten, but about one magnetic run in fifty ended in another state."}, "notes": ["A learned potential took the relaxation's first steps, and DFT finished it. No distortion of lower symmetry was looked for, except any that an order of spins or orbitals brings, so the crystal may be unstable against one.", "The values with spin–orbit coupling rest on a further run, with no atom moved. All the others leave it out. In our tests on six compounds, our DFT code and VASP differed by 0.01 eV per atom on average in the coupling's effect on the formation energy.", "The hull is built from a list of measured and predicted phases of these elements, in the same method. Most of those were relaxed by a learned potential and then loosely by DFT, which in a few left the potential's cell as it was.", "In our tests the cohesive energies of 22 transition metals missed by 0.4 eV per atom on average, and a compound carries its elements' errors in proportion.", "The states at the Fermi level are averaged over about 0.1 eV.", "A label such as Pt1 counts that element's sites, in the structure's order.", "The formation energy is relative to ω-Ti (lower in r²SCAN than its usual form), fcc Pd (ferromagnetic in r²SCAN, unlike the real metal; the moments lower that metal by about 10 meV per Pd atom) and fcc Pt.", "Our list of phases has no other structure of this formula, so none was compared."], "structure": {"cell": {"a": 3.901, "b": 11.664, "c": 3.955}, "sites": [["Ti", "2a", 0, 0, 0], ["Pd", "4i", 0, 0.3387, 0], ["Pt", "2c", 0.5, 0, 0.5], ["Pt", "4j", 0, 0.164, 0.5]], "relaxed_in": "r²SCAN", "before_relaxation": {"source": "a guess, made by putting other elements into another crystal's structure, and relaxing or resizing it with learned potentials", "space_group": "Cmmm", "cell": {"a": 3.913, "b": 11.694, "c": 3.952}, "sites": [["Ti", "2a", 0, 0, 0], ["Pd", "4i", 0, 0.3388, 0], ["Pt", "2c", 0.5, 0, 0.5], ["Pt", "4j", 0, 0.1638, 0.5]]}}, "values": {"formation_energy_eV_per_atom": -0.629, "energy_above_hull_meV_per_atom": 0, "cohesive_energy_eV_per_atom": 5.62, "band_gap_eV": 0.0, "states_at_fermi_level_per_eV_per_atom": 0.65, "unenhanced_sommerfeld_coefficient_mJ_per_K2_per_mol_of_atoms": 1.53, "density_g_per_cm3": 15.62, "volume_Å3_per_atom": 14.99, "magnetic_order": "none", "formation_energy_with_spin_orbit_eV_per_atom": -0.616, "band_gap_with_spin_orbit_eV": 0.0, "states_at_fermi_level_with_spin_orbit_per_eV_per_atom": 0.67, "dimensions_of_bonding": 3, "is_polar": false, "nearest_neighbours_Å": {"Ti–Pd": 2.71, "Pd–Pt": 2.73, "Pt–Pt": 2.73}, "neighbours": {"Ti": "4 Pd at 2.71 Å and 8 Pt (4 at 2.75 and 4 at 2.78 Å) [cuboctahedron]", "Pd": "2 Ti at 2.71 Å, 8 Pt (2 at 2.73, 4 at 2.78 and 2 at 2.84 Å) and 2 Pd at 2.84 Å [cuboctahedron]", "Pt1": "4 Pd at 2.73 Å, 4 Pt at 2.73 Å and 4 Ti at 2.78 Å [cuboctahedron]", "Pt2": "4 Pt (2 at 2.73 and 2 at 2.80 Å), 2 Ti at 2.75 Å and 6 Pd (4 at 2.78 and 2 at 2.84 Å) [cuboctahedron]"}, "shortest_distances_of_other_pairs_Å": {"Ti–Ti": 3.9}, "lowest_mixture_of_other_formulas": [{"formula": "TiPd4Pt3", "space_group": "Immm", "share_of_atoms": 0.667, "formation_energy_eV_per_atom": -0.484, "structure_is_by_analogy": true}, {"formula": "TiPt3", "space_group": "P6_3/mmc", "share_of_atoms": 0.333, "formation_energy_eV_per_atom": -0.919, "structure_is_from": "the Materials Project"}], "energy_above_that_mixture_meV_per_atom": 0}, "notes_on_the_results": {"notes": ["The relaxed crystal is itself among the listed phases, one built by analogy with a form of TiPt₃Cu₂.", "No lower state came from starting with parallel or opposed spins."]}, "run_times": {"relaxation_and_ground_state": ["The learned potential PET-MAD, first guess at the structure, which DFT may not use (6 atoms): 20 s on 4 vCPUs (Intel Xeon).", "Our DFT code, r²SCAN single point, 11 runs: from 10 s (6 atoms, 120 k-points, spin-polarised) to 32 s (12 atoms, 200 k-points, spin-polarised, light settings) on 4 vCPUs (AMD EPYC), summing to 3.2 min.", "Our DFT code, r²SCAN single point (12 atoms, 200 k-points, spin-polarised, light settings): 14 s on 16 vCPUs (AMD EPYC).", "Our DFT code, r²SCAN relaxation (6 atoms, 400 k-points, 5 steps): 19 s on 4 vCPUs (AMD EPYC).", "Our DFT code, r²SCAN single point with band energies (6 atoms, 480 k-points, bands at 375 k-points): 10 s on 16 vCPUs (AMD EPYC).", "Our DFT code, r²SCAN single point with density of states (6 atoms, 288 k-points, 2,304-point k-mesh for the density of states): 13 s on 4 vCPUs (AMD EPYC).", "Our DFT code, r²SCAN+SOC single point with density of states (6 atoms, 288 k-points, 2,304-point k-mesh for the density of states): 23 s on 16 vCPUs (AMD EPYC).", "Together these used 29 vCPU-minutes."]}}